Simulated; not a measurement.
{"formula": "ScPdZnIn", "space_group": "F-43m", "property": "orbital make-up of the electronic states", "method": {"name": "r²SCAN, with Löwdin's projections of the states", "program": "our DFT code", "known_error": "In our tests on 61 crystals, our DFT code and VASP agreed within 0.05 eV on a centre and 1 point on a share nine times in ten, but another choice of orbitals often changes a share by 10 to 60% of itself, and typically moves a centre by 0.1 eV, or by 0.3 for an early metal's d and 0.7 for a metal's p."}, "notes": ["Our DFT code projects the states on free atoms' orbitals, made orthogonal by Löwdin's method, and our own script averages over energy, so counts and shares are approximate.", "A shell's centre is the mean energy of the middle 80% of its filled states, over all its element's atoms, and its marks are the means around their 10% and 90% points. Its count includes its share of the bonds, so a formally empty shell has one too.", "In our tests against measurement (in arXiv:1505.05245 and arXiv:2007.11150), r²SCAN put the d states of Zn and Cd 1.6 to 3.2 eV too high.", "Energies are from the Fermi level, and states are counted down to −12 eV, or −17 for Sc 3d, Zn 3d, In 5s and In 5p. A shell may have gaps between its marks, so its centre is a mean and needn't be a level. Weight in a distant band can pull a mark far out, and the centre too.", "Densities of states are of both spins, and are converged to about 5%, except beside narrow peaks and in dips. Those at the Fermi level are averaged over about 0.1 eV, so beside a steep edge they take in its tail.", "The rest of the states lies in shells that aren't named, such as most elements' outer s, or in no orbital, as between the atoms. Most metals' empty p shells aren't projected on, so their neighbours' counts and shares take in part of that weight.", "The d shell of Sc is wide enough to take in part of the neighbours' states, so its weight in the filled states and at the Fermi level can be too high.", "These states are calculated without spin–orbit coupling, which would split In 5p."], "values": {"filled_shells": {"Sc 3d": {"electrons_per_atom": 2.0, "centre_eV": -1.99, "lower_mark_eV": -5.6, "upper_mark_eV": -0.2}, "Pd 4d": {"electrons_per_atom": 9.4, "centre_eV": -3.28, "lower_mark_eV": -4.4, "upper_mark_eV": -2.0}, "Zn 3d": {"electrons_per_atom": 9.9, "centre_eV": -7.74, "lower_mark_eV": -7.9, "upper_mark_eV": -7.6}, "In 5s": {"electrons_per_atom": 1.2, "centre_eV": -6.41, "lower_mark_eV": -8.5, "upper_mark_eV": -2.0}, "In 5p": {"electrons_per_atom": 2.9, "centre_eV": -2.99, "lower_mark_eV": -6.3, "upper_mark_eV": -0.6}}, "states_at_the_fermi_level_per_eV_per_atom": 0.4, "mean_states_per_eV_per_atom_in_ranges_from_the_fermi_level": {"−1.5 to 0 eV": 0.47, "−0.3 to 0 eV": 0.49, "0 to 0.3 eV": 0.32, "0 to 1.5 eV": 0.33}, "shares_at_the_fermi_level_percent": {"Sc 3d": 53, "In 5p": 20, "Pd 4d": 10, "In 5s": 2, "Zn 3d": 1, "the rest": 15}, "states_at_the_fermi_level_per_eV_per_atom_of_its_element": {"Sc 3d": 0.85, "Pd 4d": 0.17, "Zn 3d": 0.012, "In 5s": 0.024, "In 5p": 0.32}}, "structure": {"cell": {"a": 6.546}, "sites": [["Sc", "4a", 0, 0, 0], ["Pd", "4c", 0.25, 0.25, 0.25], ["Zn", "4d", 0.75, 0.75, 0.75], ["In", "4b", 0.5, 0.5, 0.5]], "relaxed_in": "r²SCAN", "starting_structure": "a calculated one from the Alexandria database"}, "ground_state": {"method": "r²SCAN", "program": "our DFT code", "energy_above_hull_meV_per_atom": 27, "magnetic_order": "none"}, "notes_on_the_results": {"notes": ["Within 1.5 eV of the Fermi level the density of states, per eV and atom and averaged over about 0.1 eV, is highest (0.60) at +1.15 eV. It stays above half of that from +0.83 to +1.38 eV. Within 1.5 eV of the Fermi level it is lowest (0.21) at +0.45 eV."]}, "run_times": {"this_property": ["Our DFT code, r²SCAN single point with density of states (4 atoms, 9×9×9 k-mesh, 17×17×17 k-mesh for the density of states): 16 s on 4 vCPUs (AMD EPYC)."]}}